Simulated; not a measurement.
{"formula": "FeSeO4·H2O", "space_group": "C2/c", "property": "magnetic ground state among collinear orders", "method": {"name": "r²SCAN+U (U = 2.5 eV on Fe)", "program": "dft", "known_error": "On oxides and halides with a U in our tests, it told rightly whether a magnet has a net moment or is an antiferromagnet in 158 of 184, missed measured ordered moments by 0.3 μB on average, and gave an order to 10 of 11 that really have none. Its competing phases and elements may have used any of our builds. Put on one zero, their energies agreed within 0.13 meV per atom in nine of ten, but about one magnetic run in fifty ended in another state."}, "notes": ["The moments are spins alone, and a site's is that within a sphere whose radius is about 0.4 of its atom's shortest bond.", "In our tests on oxides, the gap in r²SCAN with a U missed measured ones by 0.5 eV on average, and was about as often too wide as too narrow."], "caution": "Some of these results are doubtful; see the notes after them.", "values": {"magnetic_order": "antiferromagnetic", "kind_of_order_is_decided_in_this_method": true, "net_moment_μB_per_formula_unit": 0.0, "site_moments_μB": {"Fe": [3.47, -3.47]}, "list_of_orders": [{"order": "the ground state's order (spins opposed in all of the Fe–Fe pairs at 3.93 Å and all at 5.37 Å)", "energy_meV_per_magnetic_atom": -6.8}, {"order": "spins opposed in half of the Fe–Fe pairs at 3.93 Å and all at 5.37 Å", "energy_meV_per_magnetic_atom": -4.4}, {"order": "spins opposed in all of the Fe–Fe pairs at 3.93 Å and half at 5.37 Å", "energy_meV_per_magnetic_atom": -4.3}, {"order": "spins opposed in none of the Fe–Fe pairs at 3.93 Å and all at 5.37 Å", "energy_meV_per_magnetic_atom": -2.0}, {"order": "parallel spins", "energy_meV_per_magnetic_atom": 0}]}, "structure": {"cell": {"a": 7.143, "b": 8.027, "c": 7.725, "beta": 116.26}, "sites": [["Fe", "4c", 0.25, 0.25, 0], ["H", "8f", 0.0804, 0.0414, 0.7044], ["Se", "4e", 0, 0.4135, 0.25], ["O", "4e", 0, 0.8863, 0.25], ["O", "8f", -0.0091, 0.2993, 0.4218], ["O", "8f", 0.2107, 0.4659, 0.8422]], "relaxed_in": "r²SCAN+U (U = 2.5 eV on Fe)", "starting_structure": "a calculated one from the Open Quantum Materials Database"}, "ground_state": {"method": "r²SCAN+U", "program": "dft", "energy_above_hull_meV_per_atom": 40}, "notes_on_the_results": {"notes": ["By their coarse meshes of k-points, the list's energies can be several meV off.", "Spins are opposed in all of the Fe–Fe pairs at 3.93 Å and in all at 5.37 Å. The spins form alternating (100) layers, 3.2 Å apart.", "This is the lowest state found from nine collinear starts. The list's distances and energies, per Fe, are from rougher runs with fewer k-points, on the structure relaxed from parallel spins. With the full k-points, and relaxed only where that promised a gain, this state lies 6.8 meV per Fe below parallel spins. Relaxing this order promised next to no gain, so its structure is the one to which the parallel start relaxed. The list leaves out further states, from −1.8 up.", "The electrons with a U may settle in several states, and this is the lowest that a search found in this cell."]}}